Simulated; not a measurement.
{"formula": "BiMgO3", "space_group": "R3", "property": "lattice thermal conductivity", "of": {"temperature_K": 600}, "method": {"name": "the phonons' Boltzmann equation with three-phonon, four-phonon and isotope scattering, and wave-like tunnelling between branches, on forces from r²SCAN", "program": "The DFT code, phono3py 4.13 and FourPhonon 1.3, with our own scripts for the force constants", "known_error": "In our test of r²SCAN near 300 K on 7 crystals with such strongly damped phonons, it was typically a factor of 1.4 from the measured value, and mostly too low."}, "notes": ["The crystal is taken as perfectly ordered, and any mixing of its elements on one kind of site, as in a solid solution, would usually lower the conductivity, and greatly if their masses differ widely.", "The conductivity is a mean over directions, for the perfect lattice as it is at 0 K, whether or not that survives to this temperature.", "The force constants were fitted to the forces in 142 randomly displaced supercells, with Born charges found by perturbation theory with r²SCAN.", "The strongest bonds set the cubic forces' share, which says little of a loosely held atom.", "The carriers' medians are weighted by the heat that each mode carries, and that of the free path needn't be the product of the other two. These medians follow whichever modes still carry the heat, so more scattering can raise them.", "Branches are counted from the lowest at each wavevector.", "The phonons' mesh has 1,089 wavevectors, and a listed mode's share of the heat is that of all its equivalent wavevectors together. The modes nearest Γ also stand for the longer waves that the mesh misses, so their shares, and those of the lowest frequencies, depend on the mesh.", "Tunnelling between branches is in the conductivity, and is left out of the shares of the heat and of the medians.", "An element's sites are numbered in the order in which the structure lists them.", "Wavevectors q are in the reciprocal axes of the conventional cell.", "The vibrations are calculated without spin–orbit coupling, which can shift them with such heavy atoms.", "The remaining notes are on the crystal's structure and ground state.", "The gap in r²SCAN is typically 20 to 30% too narrow, by our tests."], "caution": "Some of these results are doubtful; see the notes after them.", "values": {"conductivity_W_per_m_K": 2.0, "conductivity_by_axis_W_per_m_K": {"a": 2.0, "b": 2.0, "c": 1.9}, "isotopically_pure_conductivity_W_per_m_K": 2.0, "conductivity_in_100_nm_grains_W_per_m_K": 1.6, "conductivity_by_axis_within_one_100_nm_grain_W_per_m_K": {"a": 1.7, "b": 1.7, "c": 1.5}, "frequency_below_which_heat_is_carried_in_100_nm_grains_cm-1": {"50%": 50, "90%": 223}, "percent_of_heat_by_the_lowest_three_branches_in_100_nm_grains": 77, "lattice_thermal_diffusivity_mm2_per_s": 0.64, "isochoric_heat_capacity_MJ_per_m3_K": 3.1, "heat_carriers": {"median_free_path_nm": 23, "median_speed_km_per_s": 2.6, "median_lifetime_ps": 6.8, "percent_of_heat_capacity_that_carries_half_the_heat": 0.27}, "frequency_below_which_heat_is_carried_cm-1": {"50%": 41, "90%": 183}, "percent_of_heat_by_frequency_cm-1": {"0 to 50": 62, "50 to 100": 21, "100 to 150": 5, "150 to 200": 2, "200 to 250": 3, "250 to 300": 2, "over 300": 4}, "percent_of_heat_by_branch": {"1": 18, "2": 37, "3": 29, "4": 2, "5": 2, "6": 1, "7 to 30": 11}, "modes_that_carry_the_most_heat": [{"branch": 3, "at": "q = (1/11, 0, 0)", "equivalent_wavevectors": 6, "frequency_cm-1": 34, "speed_km_per_s": 5.1, "lifetime_ps": 14, "percent_of_heat": 8.0}, {"branch": 2, "at": "q = (1/11, 0, 0)", "equivalent_wavevectors": 6, "frequency_cm-1": 19, "speed_km_per_s": 3.0, "lifetime_ps": 38, "percent_of_heat": 7.2}, {"branch": 2, "at": "q = (1/11, 0, 1/3)", "equivalent_wavevectors": 6, "frequency_cm-1": 30, "speed_km_per_s": 2.8, "lifetime_ps": 34, "percent_of_heat": 6.0}, {"branch": 3, "at": "q = (0, 0, 1/3)", "equivalent_wavevectors": 2, "frequency_cm-1": 39, "speed_km_per_s": 4.7, "lifetime_ps": 25, "percent_of_heat": 5.8}, {"branch": 2, "at": "q = (0, 1/11, 1/3)", "equivalent_wavevectors": 6, "frequency_cm-1": 30, "speed_km_per_s": 2.9, "lifetime_ps": 22, "percent_of_heat": 4.1}, {"branch": 1, "at": "q = (1/11, 0, 0)", "equivalent_wavevectors": 6, "frequency_cm-1": 16, "speed_km_per_s": 2.5, "lifetime_ps": 23, "percent_of_heat": 3.1}, {"branch": 3, "at": "q = (1/11, 0, 1/3)", "equivalent_wavevectors": 6, "frequency_cm-1": 50, "speed_km_per_s": 4.5, "lifetime_ps": 6.6, "percent_of_heat": 3.0}, {"branch": 3, "at": "q = (0, 1/11, 1/3)", "equivalent_wavevectors": 6, "frequency_cm-1": 48, "speed_km_per_s": 4.3, "lifetime_ps": 6.0, "percent_of_heat": 2.5}], "heat_capacity_weighted_anharmonic_linewidth_percent_of_frequency": 7.1, "cubic_forces_at_classical_thermal_displacements_percent_of_harmonic": 22, "four_phonon_percent_of_heat_carrying_phonons_scattering": 11, "tunnelling_percent_of_conductivity": 32}, "structure": {"cell": {"a": 5.542, "c": 14.216}, "sites": [["Bi", "3a", 0, 0, 0], ["Bi", "3a", 0, 0, 0.2738], ["Mg", "3a", 0, 0, 0.4829], ["Mg", "3a", 0, 0, 0.7745], ["O", "9b", 0.017, 0.313, 0.8731], ["O", "9b", 0.0289, 0.6151, 0.0435]], "relaxed_in": "r²SCAN", "starting_structure": "a calculated one from the Alexandria database"}, "ground_state": {"method": "r²SCAN", "program": "dft", "energy_above_hull_meV_per_atom": 76, "magnetic_order": "none"}, "notes_on_the_results": {"notes": ["The conductivity would be 9% higher without four-phonon scattering, and unchanged in the relaxation-time approximation.", "Our own correction for the longest sound waves, which phono3py's mesh samples poorly, gives 12% of the conductivity.", "The grains' walls are taken to scatter every phonon. The conductivity in grains includes 0.63 W/(m K) of tunnelling, which was calculated again with the walls' scattering added to the modes' widths. The values by axis within one grain include tunnelling.", "Tunnelling isn't calculated again for the mean values without four-phonon scattering and with one isotope of each element, but is held at 0.63 W/(m K).", "By the fitted force constants, the lowest optical mode at Γ is 102 cm⁻¹, moving the atoms mostly along c, with 94% of its kinetic energy on Bi (59% on Bi1 and 35% on Bi2); and the lowest mode of the waves that double the cell, at q = (1/2, 0, 1/2), is 61 cm⁻¹, moving the atoms mostly perpendicular to c, with 89% of its kinetic energy on Bi (53% on Bi1 and 36% on Bi2). A mode can be low because its atoms are heavy, so these shares needn't show which atom is held most loosely.", "At 600 K its phonons are strongly damped. Heat then also shifts their frequencies, which is left out, and can change the value by a third or more.", "A separate calculation of its harmonic spectrum, by frozen waves, found no imaginary mode at its own wavevectors."]}, "run_times": {"this_property": ["Drawing of randomly displaced supercells: 2 s on 4 vCPUs (AMD EPYC).", "r²SCAN single point, 88 runs: from 8 s (30 atoms, 12 k-points) to 31 s (50 atoms, 2×2×2 k-mesh) on 4 vCPUs (AMD EPYC), summing to 25 min.", "r²SCAN single point, 58 runs: from 6 s (50 atoms, 9 k-points) to 18 s (50 atoms, 3×3×3 k-mesh) on 16 vCPUs, summing to 9.1 min.", "r²SCAN DFPT permittivity and Born charges with their ground state (10 atoms, 5×5×5 k-mesh, further k-points of its own for the field's response): 10 s on 16 vCPUs (AMD EPYC).", "phono3py and FourPhonon, phonon Boltzmann transport with three-phonon scattering and randomly sampled four-phonon processes, after a fit of force constants to given forces (10 atoms, 1,089 three-phonon q-points): 5.2 min on 16 vCPUs (AMD EPYC).", "Together these used 5.5 vCPU-hours."]}}